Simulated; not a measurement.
{"film": "amorphous In–Ga oxide (In:Ga = 2:1)", "defect": "one added H", "method": "Plane-wave PAW DFT in VASP 6.6.1, with the potentials In_d, Ga_d_GW, Zn, O and H, at 450 eV, in a periodic amorphous cell of about 72 metal atoms, made self-consistent at the one k-point (¼, ¼, ¼). Each run begins with a rough one in PBEsol, which in a charged cell gives a BRMIX warning, as it starts from neutral atoms. Every run is a single point at a structure that r²SCAN relaxed in our DFT code, in a cell that a learned potential had quenched. A defect's structure is a minimum from a search about one site. It needn't be the lowest there, nor its charge the stable one. The cell has one defect for about 100 O, and a uniform background cancels any charge. Its O are matched to the perfect film's by the least movement, which also names any vacant site, and a distance from the defect is from the nearest of that site and its H. r²SCAN and LAK are meta-GGAs, and HSE06 is a screened hybrid. A shift is a core electron's binding energy, as XPS sees it, less its element's mean in the perfect cell. An initial-state shift has no hole, and is that of the depth of r²SCAN's 1s level, for the metals too. A shift with the hole comes from the cost in total energy of taking an electron from one atom's O 1s, In 3d, Ga 2p or Zn 2p shell and out of the cell, while the valence electrons relax, without spin, and the atoms and the other core electrons are held. That cost less the 1s level's depth is set against its mean over eight O, or two atoms of that metal, drawn at random from the perfect cell, and the difference is added to the initial-state shift. A defect's cell is aligned with the perfect one on the levels of the half of the atoms that lie furthest from the defect. The atoms described are any hydroxyl's O, the nearest metal to any H on metal and, where electrons are trapped, the nearby metal or pair of metals whose spheres gain most s electrons in r²SCAN. Beside an H, those must also match the metals that hold the electrons in our DFT code. If that leaves no O or no metal, the most changed one is added, which is that within 4 Å whose 1s level the defect moves most, up or down. In, Ga and Zn count as bonded to O within 2.65, 2.35 and 2.5 Å, and to H within 2.45, 2.2 and 2.25, and H to O within 1.3.", "film's_making": "The film is modelled by 8 cubic, periodic and stoichiometric cells of 180 atoms, with no surface and no hydrogen of their own. A learned potential cooled each from a melt, at 10 K/ps from 1,900 to 700 K, at no pressure. r²SCAN relaxed the cells to zero pressure, though a cube keeps a shear stress of about 1 GPa, and aged them: it put a vacancy (neutral, and +2) or a proton at each O, or a hydride beside each metal atom, relaxed, undid that and relaxed again, and kept any form that was over 0.04 eV lower with no O–O or metal–metal bond. A wider search can still find lower ones. A sputtered or ALD film isn't made so, and its structure may differ.", "known_errors": "An initial-state shift can have the wrong sign beside a defect: in our first 450 or so defects, r²SCAN's hole added 0.4 to 1.0 eV at a hydroxyl, and took 0.3 to 1.0 eV from a metal with trapped electrons, 0.2 ± 0.1 from a hydride's metal and 0.1 ± 0.2 from an O beside a vacancy. Beside a charged defect that was alone, with no free carriers, the shifts would be roughly 0.2 eV higher for each positive charge and lower for each negative one, which can be 100% of them, and that isn't added. The few drawn atoms leave the zero of the shifts with a hole unsure by about 0.04 eV, or 8% of a shift of 0.5 eV. In five defects' cells, a cutoff of 600 eV or four k-points moved r²SCAN's shifts by at most 0.01 eV, or 2% of their mean size. Between gases, such shifts were within about 5% of those of PySCF with all electrons, though each metal had only two or three gases. No larger cell was tried, and no second code has repeated a film.", "lab_check": "Against hydroxyls' measured O 1s shifts in eight crystalline hydroxides and oxyhydroxides, r²SCAN's were 14% (0.16 eV) off on average, mostly too small, which passes our bar of 25%. LAK's and HSE06's were 12% off. In amorphous InGaZnO₄, ZnGa₂O₄ and ZnAl₂O₄, seven separations of O 1s from a metal's line, less the same in that metal's own oxide, were 92% (0.23 eV) off in r²SCAN, which misses that bar, though the sources themselves scatter by 0.1 to 0.3 eV. The shifts of metal–metal bonds in GaSe and InSe had the right sign and were 33% too small, but are too few for a test. No shift at a vacancy or a hydride was checked.", "series": "XPS shifts: added H atoms in amorphous In–Ga oxide (In:Ga = 2:1)", "cell": {"name": "cell 6, site 137", "atoms_with_no_defect": "In48 Ga24 O108", "side_Å": 13.28, "film's_density_g/cm³": 6.44}, "charge": "+1", "hydrogen_is": "a hydroxyl", "atoms_within_4_Å_of_the_defect_or_described_below,_by_their_numbers_in_this_cell,_xyz_in_Å": "H 180: 0.00 0.00 0.00; O 129: -0.86 -0.33 -0.37; O 137: 1.60 0.84 0.31; In 47: -0.39 -0.20 -2.51; In 6: -2.09 1.48 -0.13; Ga 55: 2.17 -0.54 1.41; O 98: -1.88 0.75 1.94; O 124: -1.11 1.87 -1.96; O 155: 0.89 -0.72 2.72; In 15: -2.29 -1.27 1.42; O 150: 2.11 -2.10 0.46; O 108: 0.46 -2.17 -2.18; O 157: 1.42 0.75 -2.78; O 122: -0.64 3.13 0.43; In 14: 1.41 2.87 0.92; O 131: -1.80 -2.91 0.28; In 28: 2.80 1.36 -1.46; Ga 68: -1.04 -3.01 -1.37; In 45: -0.23 0.94 3.50; O 140: -2.25 -1.99 -2.45; O 123: 1.64 3.35 -1.14; In 1: 2.75 -2.34 -1.49; O 154: -3.91 -0.37 0.20", "atoms": [{"line": "O 1s of atom 129", "is": "a hydroxyl's O", "neighbours_(and_how_many_O_each_metal_has)": "In at 2.20 Å (6 O), In at 2.20 Å (7 O), In at 2.48 Å (6 O); H at 0.989 Å", "from_the_defect_Å": 0.99, "in_the_perfect_film": "In at 2.09 Å (5 O), In at 2.11 Å (6 O), In at 2.28 Å (6 O), In at 2.46 Å (6 O)", "moved_from_there_Å": 0.85, "initial-state_shift_in_r²SCAN_eV": 0.71, "of_which_the_change_from_the_perfect_film_eV": 1.11, "shift_with_the_hole_eV": {"r²SCAN": 1.31, "LAK": 1.43, "HSE06": 1.33}}, {"line": "In 3d of atom 47", "is": "the most changed metal within 4 Å", "neighbours": "O at 2.05, 2.11, 2.18, 2.20, 2.26 and 2.58 Å; nearest metal Ga at 3.11 Å", "from_the_defect_Å": 2.55, "in_the_perfect_film": "O at 2.03, 2.09, 2.13, 2.16 and 2.22 Å; nearest metal Ga at 3.17 Å", "moved_from_there_Å": 0.22, "initial-state_shift_in_r²SCAN_eV": 0.27, "of_which_the_change_from_the_perfect_film_eV": 0.35, "shift_with_the_hole_eV": {"r²SCAN": 0.23, "LAK": 0.25, "HSE06": 0.23}}], "other_atoms_within_4_Å": {"columns": "the atom (and its neighbours), its distance from the defect in Å, its initial-state shift in r²SCAN, and the change in that from the perfect film, in eV", "rows": ["O 137 (In2Ga) 1.83 0.06 0.17", "In 6 (7 O, was 6 O) 2.56 0.18 0.27", "Ga 55 (4 O) 2.64 -0.28 0.07", "O 98 (In4) 2.81 0.01 -0.04", "O 124 (In4) 2.93 0.01 0.05", "O 155 (InGa2) 2.95 0.26 0.06", "In 15 (6 O) 2.98 0.21 0.07", "O 150 (InGa2) 3.01 -0.41 -0.03", "O 108 (In3Ga) 3.12 0.48 0.00", "O 157 (In3) 3.21 -0.12 -0.04", "O 122 (In3Ga) 3.23 0.23 0.10", "In 14 (5 O) 3.33 0.20 0.07", "O 131 (In2Ga) 3.43 -0.15 0.16", "In 28 (6 O) 3.44 -0.02 0.03", "Ga 68 (4 O) 3.47 0.23 0.20", "In 45 (6 O) 3.63 -0.09 0.00", "O 140 (In3Ga, was In2Ga) 3.87 0.14 0.39", "O 123 (In4) 3.90 0.74 0.05", "In 1 (6 O) 3.91 -0.31 -0.07", "O 154 (In5, was In4) 3.93 0.07 0.33"]}, "initial-state_shifts_in_r²SCAN_of_the_cell's_107_O_other_than_a_hydroxyl's": {"mean_change_from_the_perfect_film_of_the_12_within_4_Å_eV": 0.1, "greatest_eV": {"here": 0.79, "at_the_same_sites_in_the_perfect_film": 0.8}, "number_over_+0.8_eV": {"here": 0, "at_the_same_sites_in_the_perfect_film": 0}}, "rough_addition_to_the_shifts_beside_the_defect_if_it_were_alone,_with_no_background_or_free_carriers,_as_a_point_charge_in_the_film's_calculated_static_permittivity_eV": 0.17, "mean_seconds_for_one_hole_on_16_vCPUs,_with_the_last_two_starting_from_r²SCAN's_orbitals": {"the start in PBEsol": 248, "r²SCAN": 446, "LAK": 516, "HSE06": 2548}, "run_times": ["r²SCAN ground state, with core levels and field gradients, in VASP, 2 runs (180 to 181 atoms): 508 to 545 s each on 16 vCPUs (AMD EPYC, Intel Xeon).", "single points with a core hole in r²SCAN, then LAK, then HSE06, in VASP, 2 runs (181 atoms): 3,079 to 4,440 s each on 16 vCPUs (AMD EPYC, Intel Xeon).", "LAK ground state, with core levels and field gradients, in VASP (181 atoms): 563 s on 16 vCPUs (AMD EPYC).", "HSE06 ground state, with core levels and field gradients, in VASP (181 atoms): 3,377 s on 16 vCPUs (AMD EPYC)."]}